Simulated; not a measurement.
{"formula": "CoRh3Ga4", "space_group": "P4/mmm", "property": "relaxed structure and formation energy", "method": {"name": "r²SCAN", "program": "dft", "known_error": "On magnetic metals in our tests, it missed measured formation enthalpies by 0.08 eV per atom and volumes by 2% on average. Its competing phases and elements may have used any of our builds. Put on one zero, their energies agreed within 0.13 meV per atom in nine of ten, but about one magnetic run in fifty ended in another state."}, "notes": ["A learned potential took the relaxation's first steps, and DFT finished it. No distortion of lower symmetry was looked for, except any that an order of spins or orbitals brings, so the crystal may be unstable against one.", "The hull is built from a list of measured and predicted phases of these elements, in the same method. Most of those were relaxed by a learned potential and then loosely by DFT, which in a few left the potential's cell as it was.", "In our tests the cohesive energies of 22 transition metals missed by 0.4 eV per atom on average, and a compound carries its elements' errors in proportion.", "The states at the Fermi level are averaged over about 0.1 eV.", "A label such as Rh1 counts that element's sites, in the structure's order.", "The formation energy is relative to ferromagnetic fcc Co (lower in r²SCAN than its usual form), fcc Rh and α-Ga.", "Our list of phases has no other structure of this formula, so none was compared.", "r²SCAN puts the magnetic metals Cr, Fe and Co too low in energy beside many of their compounds, so one that has been made can seem unstable, most of all where that element is among its competing phases. In our tests, the formation energies of CoSb, Co₂P, Zr₂Co, HfCo₂, FeGe, FeSi and Cr₃Si lay about 0.1 to 0.2 eV per atom above measured ones, but those of Pt's alloys with Cr or Fe (CrPt₃, FePt, FePt₃ and Fe₃Pt) lay about as far below.", "r²SCAN can give a metal moments that are too large, or that the real one lacks, and can choose the wrong order."], "caution": "Some of these results are doubtful; see the notes after them.", "values": {"formation_energy_eV_per_atom": -0.592, "energy_above_hull_meV_per_atom": 1, "cohesive_energy_eV_per_atom": 4.64, "band_gap_eV": 0.0, "states_at_fermi_level_per_eV_per_atom": 0.25, "unenhanced_sommerfeld_coefficient_mJ_per_K2_per_mol_of_atoms": 0.59, "density_g_per_cm3": 10.23, "volume_Å3_per_atom": 13.12, "magnetic_order": "ferromagnetic", "kind_of_order_is_decided_in_this_method": false, "net_moment_μB_per_formula_unit": 1.04, "dimensions_of_bonding": 3, "is_polar": false, "nearest_neighbours_Å": {"Co–Ga": 2.5, "Rh–Ga": 2.58}, "neighbours": {"Co": "8 Ga at 2.50 Å and 2 Rh at 2.93 Å", "Rh1": "8 Ga at 2.60 Å and 6 Rh (4 at 2.97 and 2 at 3.03 Å)", "Rh2": "8 Ga (4 at 2.58 and 4 at 2.62 Å), 1 Co at 2.93 Å and 5 Rh (4 at 2.97 and 1 at 3.03 Å)", "Ga1": "4 Co at 2.50 Å, 4 Rh at 2.62 Å and 5 Ga (1 at 2.72 and 4 at 2.97 Å)", "Ga2": "8 Rh (4 at 2.58 and 4 at 2.60 Å) and 4 Ga at 2.97 Å"}, "shortest_distances_of_other_pairs_Å": {"Co–Co": 2.97}, "lowest_mixture_of_other_formulas": [{"formula": "RhGa", "space_group": "Pm-3m", "share_of_atoms": 0.75, "formation_energy_eV_per_atom": -0.727, "structure_is_from": "the Materials Project"}, {"formula": "CoGa", "space_group": "Pm-3m", "share_of_atoms": 0.25, "formation_energy_eV_per_atom": -0.189, "structure_is_from": "the Materials Project"}], "energy_above_that_mixture_meV_per_atom": 1}, "structure": {"cell": {"a": 2.969, "c": 11.907}, "sites": [["Co", "1a", 0, 0, 0], ["Rh", "1b", 0, 0, 0.5], ["Rh", "2g", 0, 0, 0.2458], ["Ga", "2h", 0.5, 0.5, 0.114], ["Ga", "2h", 0.5, 0.5, 0.3714]], "relaxed_in": "r²SCAN", "before_relaxation": {"source": "a calculated one from the Alexandria database", "space_group": "P4/mmm", "cell": {"a": 3.012, "c": 11.928}, "sites": [["Co", "1a", 0, 0, 0], ["Rh", "1b", 0, 0, 0.5], ["Rh", "2g", 0, 0, 0.2439], ["Ga", "2h", 0.5, 0.5, 0.1138], ["Ga", "2h", 0.5, 0.5, 0.3711]]}}, "notes_on_the_results": {"notes": ["The relaxed crystal is itself among the listed phases, one from Alexandria.", "The magnetic order is undecided, since the lowest states are too close to rank with confidence."]}, "run_times": {"relaxation_and_ground_state": ["The learned potential PET-OMat, first guess at the structure, which DFT may not use (8 atoms): 9 s on 4 vCPUs (AMD EPYC).", "r²SCAN single point, 11 runs: from 8 s (8 atoms, 288 k-points, light settings) to 33 s (16 atoms, 144 k-points, spin-polarised, light settings) on 4 vCPUs (AMD EPYC), summing to 4.2 min.", "r²SCAN single point, 5 runs (spin-polarised): from 27 s (16 atoms, 576 k-points) to 39 s (32 atoms, 108 k-points, light settings) on 16 vCPUs, summing to 2.6 min.", "r²SCAN relaxation, 3 runs (spin-polarised): from 14 s (8 atoms, 392 k-points, 6 steps) to 24 s (16 atoms, 200 k-points, 5 steps) on 16 vCPUs (AMD EPYC), summing to 55 s.", "r²SCAN single point with band energies (8 atoms, 1,152 k-points, bands at 207 k-points, spin-polarised): 21 s on 16 vCPUs (AMD EPYC).", "Together these used 79 vCPU-minutes."]}}